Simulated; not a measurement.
{"formula": "Ga2SnGeS6", "space_group": "Fdd2", "property": "relaxed structure and ground state", "method": {"name": "BLYP", "program": "dft", "in_general": "The crystal is relaxed with density functional theory in a plane-wave PAW code, using BLYP, a GGA functional, with spin. DFT starts from a learned potential's guess (PET-MAD or PET-OMat) where that lies near the starting structure, and from the starting structure too where the guess goes far. A few collinear magnetic orders are tried wherever a moment survives, and the relaxation keeps the starting symmetry unless such an order lowers it. All this is at 0 K, for perfectly ordered crystals, without zero-point energy, spin–orbit coupling, a Hubbard U or long-range dispersion forces."}, "values": {"volume_Å3_per_atom": 27.79, "density_g_per_cm3": 3.13, "formation_energy_eV_per_atom": -0.502, "band_gap_eV": 0.77, "least_direct_gap_eV": 0.77, "magnetic_order": "none"}, "structure": {"cell": {"a": 7.512, "b": 47.519, "c": 12.454}, "sites": [["Ga", "16b", 0.0044, 0.1842, 0], ["Ga", "16b", 0.03, 0.1326, 0.2226], ["Sn", "16b", 0.0452, 0.3258, 0.072], ["Ge", "8a", 0, 0, 0.3097], ["Ge", "8a", 0, 0, 0.7997], ["S", "16b", 0.0017, 0.0394, 0.2086], ["S", "16b", 0.0065, 0.3705, 0.9112], ["S", "16b", -0.0109, 0.1461, 0.8931], ["S", "16b", 0.008, 0.2541, 0.1664], ["S", "16b", 0.0052, 0.0384, 0.688], ["S", "16b", 0.1046, 0.1783, 0.1735]], "relaxed_in": "BLYP", "starting_structure": "a calculated one from the Materials Project", "before_relaxation": {"space_group": "Fdd2", "cell": {"a": 7.259, "b": 45.747, "c": 12.06}, "sites": [["Ga", "16b", 0.0099, 0.183, 0], ["Ga", "16b", 0.0344, 0.1339, 0.2278], ["Sn", "16b", 0.0325, 0.3236, 0.0823], ["Ge", "8a", 0, 0, 0.3041], ["Ge", "8a", 0, 0, 0.7956], ["S", "16b", 0.0023, 0.0402, 0.2004], ["S", "16b", 0.0024, 0.3684, 0.9187], ["S", "16b", 0.0046, 0.1435, 0.8942], ["S", "16b", 0.0065, 0.2548, 0.1655], ["S", "16b", 0.0135, 0.0392, 0.6837], ["S", "16b", 0.0911, 0.1813, 0.1804]]}}, "notes_on_the_results": {"notes": ["Relaxed Ga₂SnGeS₆: space group Fdd2, 40 atoms in the primitive cell, 27.79 Å³ per atom, 3.13 g/cm³", "Neighbours: Ga1 and Ga2 have 4 S at 2.25 to 2.42 Å [GaS₄ tetrahedron, angles 96 to 123°]. Sn has 4 S at 2.86 to 3.16 Å [SnS₄, all to one side, with angles of 75 to 142°; 2 more S at 3.53 to 3.61 Å]. Ge1 and Ge2 have 4 S at 2.26 to 2.36 Å [GeS₄ tetrahedron, angles 103 to 117°]. S1 and S5 have 1 Ge at 2.26 to 2.30 Å, 1 Ga at 2.33 to 2.42 Å (Ge–S–Ga 103 to 109°) and 1 Sn at 2.86 to 3.16 Å. S2 and S6 have 2 Ga at 2.30 to 2.37 Å (103 to 106° apart) and 1 Sn at 2.92 to 2.93 Å. S3 has 2 Ga at 2.25 and 2.30 Å (105° apart). S4 has 2 Ge at 2.34 and 2.36 Å (106° apart). The shortest Ga–Sn distance is 3.53 Å, Ga–Ga 3.61 Å, Ga–Ge 3.68 Å, Ge–Ge 3.76 Å and Sn–Ge 3.93 Å.", "DFT ends in this structure both from the starting structure and from a learned potential's guess.", "Formation energy: −0.502 eV per atom, from α-Ga (space group Cmce), grey Sn (space group Fd-3m), Ge (space group Fd-3m) and orthorhombic S₈ (space group Fddd).", "Magnetism: no moments survive from a start with parallel spins.", "Band gap (BLYP): 0.77 eV, direct, at Γ."]}, "run_times": {"this_calculation": ["The learned potential PET-MAD, first guess at the structure, which DFT may not use (40 atoms): 12 s on 4 vCPUs (Intel Xeon).", "BLYP single point, 2 runs (40 atoms, 15 k-points, spin-polarised): 2.5 min each on 4 vCPUs (Intel Xeon).", "BLYP single point (40 atoms, 36 k-points): 19 s on 16 vCPUs (AMD EPYC).", "BLYP relaxation, 3 runs (40 atoms): from 17 s (21 k-points, 2 steps) to 45 s (15 k-points, 7 steps) on 16 vCPUs, summing to 96 s.", "BLYP single point with band energies, 2 runs (40 atoms, 21 k-points): 12 s (bands at 4 k-points) and 38 s (bands at 32 k-points) on 16 vCPUs.", "Together these used 65 vCPU-minutes."]}}